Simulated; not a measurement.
{"formula": "Cu2CdSiSe2S2", "space_group": "C2", "property": "effective masses", "method": {"name": "r²SCAN without spin–orbit coupling or phonons, as the bare bands' conductivity masses, averaged over each edge's carriers at 300 K", "program": "The DFT code and BoltzTraP2 26.3.1"}, "notes": ["A carrier's mass is the harmonic mean over directions.", "The distance to the next band is the least at one k-point, among the states within 0.1 eV of the edge.", "The remaining notes are on the crystal's structure and ground state.", "r²SCAN puts Cu's and Ag's filled d levels too high, so such a compound's gap is typically 0.6 to 1.1 eV too narrow, and can close."], "caution": "Some of these results are doubtful; see the notes after them.", "values": {"electron_mass_mₑ": 0.18, "electron_masses_by_direction_mₑ": {"at 11° from the normal to the ab plane": 0.17, "along b": 0.17, "at 11° from a": 0.19}, "electron_density_of_states_mass_mₑ": 0.17, "effective_density_of_conduction_states_at_300_K_per_cm3": 1.7e+18, "conduction_bottom_at": "Γ", "distance_to_the_next_conduction_band_eV": 0.92, "hole_mass_mₑ": 0.99, "hole_masses_by_direction_mₑ": {"at 17° from the normal to the ab plane": 0.71, "along b": 0.94, "at 17° from a": 1.8}, "hole_density_of_states_mass_mₑ": 1.7, "effective_density_of_valence_states_at_300_K_per_cm3": 5.4e+19, "valence_top_at": "Γ", "distance_to_the_next_valence_band_eV": 0.01}, "structure": {"cell": {"a": 11.878, "b": 5.59, "c": 5.598, "beta": 117.18}, "sites": [["Cu", "4c", 0.2503, 0, 0.2791], ["Cd", "2a", 0, 0.497, 0], ["Si", "2b", 0, 0.018, 0.5], ["Se", "4c", 0.1342, 0.7866, 0.8547], ["S", "4c", 0.1269, 0.2277, 0.4059]], "relaxed_in": "r²SCAN", "starting_structure": "a calculated one from the Open Quantum Materials Database"}, "ground_state": {"method": "r²SCAN", "program": "dft", "energy_above_hull_meV_per_atom": 12, "magnetic_order": "none"}, "notes_on_the_results": {"notes": ["The gap of these bands, 1.07 eV, is well under HSE06's with spin–orbit coupling, 1.86, so a light band's mass is probably too light."], "on_the_method": {"known_error": "These bands' gap is far from HSE06's, which our tests don't cover, and a light band's mass can then be off by a factor of two or more."}}, "run_times": {"this_property": ["r²SCAN single point with band energies (8 atoms, 60 k-points, bands at 94 k-points): 24 s on 4 vCPUs (AMD EPYC).", "r²SCAN single point with band energies, 4 runs (8 atoms, 60 k-points): from 18 s (bands at 262 k-points) to 32 s (bands at 320 k-points) on 16 vCPUs, summing to 1.7 min.", "BoltzTraP2, band interpolation and Boltzmann transport (8 atoms, 4 bands, 616 irreducible k-points): 4 s on 4 vCPUs (AMD EPYC).", "Together these used 29 vCPU-minutes."]}}